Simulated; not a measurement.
{"formula": "Sr2MnZrS5", "space_group": "Cmc2_1", "property": "infrared spectrum", "method": {"name": "r²SCAN, from the harmonic vibrations at Γ and the Born charges, with those charges from Berry phases, and with the electronic permittivity in PBEsol+U (U = 3.9 eV on Mn)", "program": "dft", "known_error": "In our tests of r²SCAN on 200 measured infrared and Raman lines of 41 crystals, half of the frequencies were within 1.6% and nine in ten within 7%, soft ones worst, but no intensity was compared with a measurement; none of those tests was on a magnet."}, "notes": ["By symmetry, the optical modes are 9A2, seen in Raman spectra alone; and 17A1 + 8B1 + 17B2, seen in both Raman and infrared spectra.", "Only a few kinds of bond are examined in naming a mode's motion, so it may also stretch others.", "The magnetic order has less symmetry than the atoms, and the modes are averaged over its domains, so any splitting that it causes is left out.", "The lines are at their harmonic, transverse frequencies. Stability away from Γ wasn't calculated. Intensities are areas, averaged over directions and for a mole of the formula as it's written. A relative one has the largest as 100, and is null where symmetry forbids the line. Brackets give the direction of the field that is absorbed. Only the main shares of the kinetic energy are given.", "The remaining notes are on the crystal's structure and ground state.", "r²SCAN can choose the wrong magnetic order, or give one to a crystal that really has none."], "caution": "Some of these results are doubtful; see the notes after them.", "structure": {"cell": {"a": 3.927, "b": 17.093, "c": 12.513}, "sites": [["Sr", "4a", 0, 0.102, 0], ["Sr", "4a", 0, 0.127, 0.3634], ["Mn", "4a", 0, 0.4418, 0.2301], ["Zr", "4a", 0, 0.2127, 0.6528], ["S", "4a", 0, 0.062, 0.6238], ["S", "4a", 0, 0.2803, 0.014], ["S", "4a", 0, 0.3033, 0.2914], ["S", "4a", 0, 0.3581, 0.6743], ["S", "4a", 0, 0.501, 0.3972]], "relaxed_in": "r²SCAN", "starting_structure": "a calculated one from the Alexandria database"}, "values": {"infrared_active_lines": 42, "strongest_line_cm-1": 140, "its_intensity_km_per_mol": 1024, "total_intensity_km_per_mol": 4518, "highest_polar_longitudinal_frequency_cm-1": 359, "lines": [{"frequency_cm-1": 46, "symmetry": "A1 (∥ c)", "relative_intensity": 5, "raman_active": true, "kinetic_energy": "Sr 36%, S 32%, Zr 23%"}, {"frequency_cm-1": 48, "symmetry": "A2", "relative_intensity": null, "raman_active": true, "kinetic_energy": "Zr 68%, S 17%"}, {"frequency_cm-1": 59, "symmetry": "B2 (∥ b)", "relative_intensity": 1, "raman_active": true, "kinetic_energy": "Sr 88%"}, {"frequency_cm-1": 62, "symmetry": "B1 (∥ a)", "relative_intensity": 20, "raman_active": true, "kinetic_energy": "Zr 68%, Sr 25%"}, {"frequency_cm-1": 67, "symmetry": "A1 (∥ c)", "relative_intensity": 0, "raman_active": true, "kinetic_energy": "Sr 39%, Mn 34%, S 18%"}, {"frequency_cm-1": 69, "symmetry": "A2", "relative_intensity": null, "raman_active": true, "kinetic_energy": "Sr 73%"}, {"frequency_cm-1": 70, "symmetry": "A1 (∥ c)", "relative_intensity": 0, "raman_active": true, "kinetic_energy": "Sr 67%, S 15%"}, {"frequency_cm-1": 87, "symmetry": "A2", "relative_intensity": null, "raman_active": true, "kinetic_energy": "Mn 36%, Sr 26%, S 24%"}, {"frequency_cm-1": 87, "symmetry": "B2 (∥ b)", "relative_intensity": 1, "raman_active": true, "kinetic_energy": "Zr 44%, S 32%, Sr 16%"}, {"frequency_cm-1": 91, "symmetry": "B1 (∥ a)", "relative_intensity": 26, "raman_active": true, "kinetic_energy": "Mn 45%, S 26%, Sr 20%"}, {"frequency_cm-1": 91, "symmetry": "A1 (∥ c)", "relative_intensity": 10, "raman_active": true, "kinetic_energy": "Sr 42%, S 30%, Mn 17%"}, {"frequency_cm-1": 95, "symmetry": "B2 (∥ b)", "relative_intensity": 0, "raman_active": true, "kinetic_energy": "Mn 64%, S 26%"}, {"frequency_cm-1": 95, "symmetry": "A2", "relative_intensity": null, "raman_active": true, "kinetic_energy": "Sr 64%, Mn 20%"}, {"frequency_cm-1": 105, "symmetry": "B2 (∥ b)", "relative_intensity": 2, "raman_active": true, "kinetic_energy": "Sr 37%, Mn 30%, S 28%"}, {"frequency_cm-1": 105, "symmetry": "B1 (∥ a)", "relative_intensity": 0, "raman_active": true, "kinetic_energy": "Sr 95%"}, {"frequency_cm-1": 114, "symmetry": "B2 (∥ b)", "relative_intensity": 0, "raman_active": true, "kinetic_energy": "Sr 87%"}, {"frequency_cm-1": 119, "symmetry": "B2 (∥ b)", "relative_intensity": 5, "raman_active": true, "kinetic_energy": "Sr 41%, Zr 27%, S 25%"}, {"frequency_cm-1": 120, "symmetry": "A1 (∥ c)", "relative_intensity": 2, "raman_active": true, "kinetic_energy": "S 37%, Sr 27%, Zr 19%"}, {"frequency_cm-1": 129, "symmetry": "A1 (∥ c)", "relative_intensity": 4, "raman_active": true, "kinetic_energy": "Sr 35%, Mn 34%, S 19%"}, {"frequency_cm-1": 140, "symmetry": "B1 (∥ a)", "relative_intensity": 100, "raman_active": true, "kinetic_energy": "S 81%"}, {"frequency_cm-1": 146, "symmetry": "A1 (∥ c)", "relative_intensity": 0, "raman_active": true, "kinetic_energy": "Sr 82%, S 17%"}, {"frequency_cm-1": 154, "symmetry": "A2", "relative_intensity": null, "raman_active": true, "kinetic_energy": "S 83%"}, {"frequency_cm-1": 164, "symmetry": "B2 (∥ b)", "relative_intensity": 2, "raman_active": true, "kinetic_energy": "Sr 56%, S 22%"}, {"frequency_cm-1": 187, "symmetry": "A1 (∥ c)", "relative_intensity": 10, "raman_active": true, "kinetic_energy": "S 84%"}, {"frequency_cm-1": 188, "symmetry": "B1 (∥ a)", "relative_intensity": 0, "raman_active": true, "kinetic_energy": "S 98%"}, {"frequency_cm-1": 191, "symmetry": "A2", "relative_intensity": null, "raman_active": true, "kinetic_energy": "S 93%"}, {"frequency_cm-1": 191, "symmetry": "B2 (∥ b)", "relative_intensity": 6, "raman_active": true, "kinetic_energy": "S 84%"}, {"frequency_cm-1": 209, "symmetry": "A1 (∥ c)", "relative_intensity": 3, "raman_active": true, "kinetic_energy": "S 78%"}, {"frequency_cm-1": 210, "symmetry": "A2", "relative_intensity": null, "raman_active": true, "kinetic_energy": "S 91%"}, {"frequency_cm-1": 214, "symmetry": "B1 (∥ a)", "relative_intensity": 29, "raman_active": true, "kinetic_energy": "S 82%, Sr 17%"}, {"frequency_cm-1": 216, "symmetry": "B2 (∥ b)", "relative_intensity": 2, "raman_active": true, "kinetic_energy": "S 84%"}, {"frequency_cm-1": 218, "symmetry": "A2", "relative_intensity": null, "raman_active": true, "kinetic_energy": "S 93%"}, {"frequency_cm-1": 223, "symmetry": "B1 (∥ a)", "relative_intensity": 2, "raman_active": true, "kinetic_energy": "S 100%"}, {"frequency_cm-1": 225, "symmetry": "A1 (∥ c)", "relative_intensity": 24, "raman_active": true, "kinetic_energy": "S 69%, Zr 31%"}, {"frequency_cm-1": 229, "symmetry": "B2 (∥ b)", "relative_intensity": 99, "raman_active": true, "kinetic_energy": "S 67%, Zr 21%"}, {"frequency_cm-1": 235, "symmetry": "B2 (∥ b)", "relative_intensity": 12, "raman_active": true, "kinetic_energy": "S 93%"}, {"frequency_cm-1": 239, "symmetry": "A1 (∥ c)", "relative_intensity": 0, "raman_active": true, "kinetic_energy": "S 70%, Zr 18%"}, {"frequency_cm-1": 243, "symmetry": "B2 (∥ b)", "relative_intensity": 2, "raman_active": true, "kinetic_energy": "S 87%"}, {"frequency_cm-1": 258, "symmetry": "A1 (∥ c)", "relative_intensity": 14, "raman_active": true, "kinetic_energy": "S 81%"}, {"frequency_cm-1": 269, "symmetry": "B2 (∥ b)", "relative_intensity": 11, "raman_active": true, "kinetic_energy": "S 97%"}, {"frequency_cm-1": 269, "symmetry": "A1 (∥ c)", "relative_intensity": 0, "raman_active": true, "kinetic_energy": "S 91%"}, {"frequency_cm-1": 277, "symmetry": "A1 (∥ c)", "relative_intensity": 7, "raman_active": true, "kinetic_energy": "S 78%"}, {"frequency_cm-1": 289, "symmetry": "A1 (∥ c)", "relative_intensity": 0, "raman_active": true, "kinetic_energy": "S 90%"}, {"frequency_cm-1": 294, "symmetry": "B2 (∥ b)", "relative_intensity": 1, "raman_active": true, "kinetic_energy": "S 85%"}, {"frequency_cm-1": 304, "symmetry": "B2 (∥ b)", "relative_intensity": 4, "raman_active": true, "kinetic_energy": "S 69%, Zr 26%"}, {"frequency_cm-1": 320, "symmetry": "B2 (∥ b)", "relative_intensity": 8, "raman_active": true, "kinetic_energy": "S 95%"}, {"frequency_cm-1": 320, "symmetry": "A1 (∥ c)", "relative_intensity": 2, "raman_active": true, "kinetic_energy": "S 95%"}, {"frequency_cm-1": 321, "symmetry": "A2", "relative_intensity": null, "raman_active": true, "kinetic_energy": "S 71%, Mn 29%", "motion": "stretches Mn–S"}, {"frequency_cm-1": 321, "symmetry": "B1 (∥ a)", "relative_intensity": 11, "raman_active": true, "kinetic_energy": "S 71%, Mn 29%", "motion": "stretches Mn–S"}, {"frequency_cm-1": 336, "symmetry": "A1 (∥ c)", "relative_intensity": 12, "raman_active": true, "kinetic_energy": "S 62%, Mn 36%", "motion": "stretches Mn–S"}, {"frequency_cm-1": 358, "symmetry": "B2 (∥ b)", "relative_intensity": 0, "raman_active": true, "kinetic_energy": "S 62%, Mn 36%", "motion": "stretches Mn–S"}]}, "ground_state": {"method": "r²SCAN", "program": "dft", "energy_above_hull_meV_per_atom": 19, "magnetic_order": "antiferromagnetic"}, "notes_on_the_results": {"notes": ["HSE06 gave no electronic permittivity. One of its runs stopped before its end. So PBEsol stood in for HSE06, with a U of 3.9 eV on Mn. In our tests PBEsol+U's value was 8 to 34% above HSE06's in seven magnets, and 81% in one with a narrow gap, so it doesn't compare well with another crystal's in HSE06.", "The second strongest line, at 229 cm⁻¹, is 99% as strong as the strongest, so a small error could make them change places.", "The Born charges, as means over directions and each element's atoms, are 2.65 for Sr, 1.66 for Mn, 5.13 for Zr and −2.42 for S. A line's dipole needn't follow from the mean Born charges, since their principal values run from 2.32 to 3.35 for Sr, from 1.28 to 2.02 for Mn, from 3.00 to 7.09 for Zr and from −4.04 to −1.32 for S.", "The remaining notes are on the crystal's structure and ground state.", "Without a U, the gap in r²SCAN of a compound with moments on an open d shell can be several times too narrow."]}, "run_times": {"this_property": ["r²SCAN finite-difference Γ-point phonons with their ground state (36 atoms, 36 k-points, spin-polarised): 38 min on 16 vCPUs (AMD EPYC).", "r²SCAN single point with Berry-phase polarisation, 55 runs (36 atoms, 75 k-points, spin-polarised): 48 s to 2.9 min each on 16 vCPUs (AMD EPYC), summing to 1.8 h.", "HSE06 single point (36 atoms, 12 k-points, spin-polarised): 2.4 min on 16 vCPUs (AMD EPYC).", "HSE06 DFPT permittivity and Born charges with their ground state, unfinished (36 atoms, 12 k-points, spin-polarised): 10 h on 32 vCPUs (AMD EPYC).", "PBEsol+U single point (36 atoms, 12 k-points, spin-polarised): 43 s on 4 vCPUs (AMD EPYC).", "PBEsol+U single point (36 atoms, 48 k-points, spin-polarised): 38 s on 16 vCPUs (AMD EPYC).", "PBEsol+U single point with band energies, 2 runs (36 atoms, 48 k-points, spin-polarised): 76 s (bands at 21 k-points) and 2.3 min (bands at 87 k-points) on 16 vCPUs (AMD EPYC).", "PBEsol+U DFPT permittivity and Born charges with their ground state (36 atoms, 36 k-points, further k-points of its own for the field's response, spin-polarised): 4.6 min on 16 vCPUs (AMD EPYC).", "Together these used 363 vCPU-hours."]}}